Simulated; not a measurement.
{"formula": "HfFeSn", "space_group": "P-62m", "property": "magnetic ground state among collinear orders", "method": {"name": "r²SCAN", "program": "dft", "known_error": "On metals of V to Ni other than oxides and halides in our tests, it told rightly whether a magnet has a net moment or is an antiferromagnet in 82 of 96, made strong magnets' net moments 14% too large on average, and gave moments to 13 of 22 that have no magnetic order. Its competing phases and elements may have used any of our builds. Put on one zero, their energies agreed within 0.13 meV per atom in nine of ten, but about one magnetic run in fifty ended in another state."}, "notes": ["The moments are spins alone, and a site's is that within a sphere whose radius is about 0.4 of its atom's shortest bond.", "A label such as Fe1 counts that element's sites, in the structure's order.", "The values with spin–orbit coupling rest on a further run, with no atom moved and the spins started along c. All the others leave it out.", "r²SCAN puts the magnetic metals Cr, Fe and Co too low in energy beside many of their compounds, so one that has been made can seem unstable, most of all where that element is among its competing phases.", "Plain r²SCAN's moments in the antiferromagnetic metals that we tested were about right where the measured ones are large, but 1 to 2 μB too high where those are about 2 μB or less. Plain r²SCAN also gives moments, small or large, to many metals that have no magnetic order."], "caution": "Some of these results are doubtful; see the notes after them.", "structure": {"cell": {"a": 7.305, "c": 3.448}, "sites": [["Hf", "3f", 0.3882, 0, 0], ["Fe", "1a", 0, 0, 0], ["Fe", "2d", "1/3", "2/3", 0.5], ["Sn", "3g", 0.727, 0, 0.5]], "relaxed_in": "r²SCAN", "starting_structure": "a guess, made by putting other elements into another crystal's structure, and relaxing or resizing it with learned potentials"}, "values": {"magnetic_order": "antiferromagnetic", "kind_of_order_is_decided_in_this_method": true, "net_moment_μB_per_formula_unit": 0.0, "site_moments_μB": {"Hf": [0.12, -0.12, 0.07, -0.07], "Fe1": [1.77, -1.77], "Fe2": [2.1, -2.1]}, "with_spin_orbit": {"sizes_of_spin_moments_μB": {"Fe": {"from": 1.76, "to": 2.11}}}, "without_it_on_the_same_k_points": {"sizes_of_spin_moments_μB": {"Fe": {"from": 1.76, "to": 2.11}}}, "list_of_orders": [{"order": "spins opposed in none of the Fe1–Fe1 pairs at 3.49 Å, none of the Fe2–Fe2 pairs at 4.18 Å and all of the Fe1–Fe2 pairs at 4.53 Å", "energy_meV_per_magnetic_atom": -52}, {"order": "the ground state's order (spins opposed in none of the Fe1–Fe1 pairs at 3.49 Å, 2/3 of the Fe2–Fe2 pairs at 4.18 Å and 2/3 of the Fe1–Fe2 pairs at 4.53 Å)", "energy_meV_per_magnetic_atom": -51}, {"order": "spins opposed in none of the Fe1–Fe1 pairs at 3.49 Å, all of the Fe2–Fe2 pairs at 4.18 Å and half of the Fe1–Fe2 pairs at 4.53 Å", "energy_meV_per_magnetic_atom": -31}, {"order": "parallel spins (0.6 to 2.0 μB on Fe)", "energy_meV_per_magnetic_atom": 0}, {"order": "spins opposed in all of the Fe1–Fe1 pairs at 3.49 Å, all of the Fe2–Fe2 pairs at 4.18 Å and half of the Fe1–Fe2 pairs at 4.53 Å", "energy_meV_per_magnetic_atom": 23}]}, "ground_state": {"method": "r²SCAN", "program": "dft", "energy_above_hull_meV_per_atom": 80}, "notes_on_the_results": {"notes": ["By their coarse meshes of k-points, the list's energies can be several meV off.", "Another structure of this formula, one built by analogy with a form of HfFeSi, in space group Pnma, lies 23 meV per atom below the crystal.", "Spins are parallel out to 3.45 Å, and opposed in 2/3 of the Fe2–Fe2 pairs at 4.22 Å and in 2/3 of the Fe1–Fe2 pairs at 4.56 Å. The spins form alternating (110) layers, 3.7 Å apart.", "This is the lowest state found from 16 collinear starts. The list's distances and energies, per Fe, are from rougher runs with fewer k-points, on the structure relaxed from parallel spins. With the two compared states relaxed and with the full k-points, this state lies 75 meV per Fe below parallel spins. The order that is lowest in the list ends 16.1 meV per Fe above this one. The list leaves out further states, from −27 up.", "In its magnetic order, a distortion strains the crystal by up to 0.7% and shifts atoms by up to 0.05 Å, which is averaged out in the structure that is given."]}}